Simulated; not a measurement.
{"formula": "AgAuF7", "space_group": "Pnma", "property": "Mössbauer parameters", "of": {"nucleus": "197Au"}, "method": {"name": "r²SCAN", "program": "dft", "known_error": "Those of linear gold(I) were 11 to 38% too small, and those of square-planar gold(III) up to 1.9 mm/s off, most of all where the measured one is near zero. These runs use the DFT code's usual PAW data, as the ground state did."}, "notes": ["The hyperfine field rests on the calculated magnetic order, leaves out its orbital and dipolar parts, which can be as large, and isn't given as a value. It has hardly been tested at this nucleus, and may be several times off.", "Spin–orbit coupling is left out, which can move the gradients at and beside Au. In our tests it moved some heavy elements' by next to nothing, and Bi's in Bi₂Se₃ by over half.", "The gradients are those of the magnetic state, whose order, uneven filling of the orbitals or slight distortion can give a site a gradient or an asymmetry that the structure's symmetry forbids.", "The remaining notes are on the crystal's structure and ground state.", "r²SCAN can choose the wrong magnetic order, or give one to a crystal that really has none."], "caution": "The crystal's structure or ground state is in some doubt; see the notes after the results.", "values": {"sites": {"Au": {"isomer_shift_mm_per_s": null, "quadrupole_splitting_mm_per_s": -0.61, "Vzz_1e21_V_per_m2": -5.58, "asymmetry": 0.4, "Vzz_axis": "towards a neighbouring F", "contact_hyperfine_field_T": null}}}, "structure": {"cell": {"a": 7.697, "b": 7.164, "c": 10.118}, "sites": [["Ag", "4c", 0.136, 0.25, 0.2417], ["Au", "4c", 0.3078, 0.25, 0.556], ["F", "4c", 0.0371, 0.25, 0.0236], ["F", "4c", 0.0845, 0.25, 0.6331], ["F", "4c", 0.3895, 0.25, 0.1892], ["F", "8d", 0.1179, 0.5648, 0.1804], ["F", "8d", 0.2322, 0.0691, 0.4286]], "relaxed_in": "r²SCAN", "starting_structure": "a calculated one from the Materials Project"}, "ground_state": {"method": "r²SCAN", "program": "dft", "energy_above_hull_meV_per_atom": 0, "magnetic_order": "antiferromagnetic"}, "notes_on_the_results": {"notes": ["The parameters are for atoms at rest. Velocities are for the γ ray of 77.3 keV. The splitting has the sign of eQVzz, for the ground level's tabulated quadrupole moment Q of +547 mb (Stone, IAEA, INDC(NDS)-0833, 2021).", "At Au the isomer shift comes out as +0.43 mm/s.", "At Au the calculation gives a contact hyperfine field of size 1.8 T.", "By Löwdin's projections in the DFT code, Au's d orbitals hold 8.24 electrons, and dxy + dx²−y² − (dxz + dyz)/2 − dz² is −0.01, with z along the axis of Vzz. These counts move charge from anions to cations, so they compare only between sites with like neighbours, and to about 0.03 electron. A positive imbalance makes Vzz more positive, but uneven p orbitals, which aren't counted, often outweigh it.", "The isomer shift is against a source in Pt, from the density at the nucleus by a straight line that is fitted to the measured shifts of 12 sites. It misses those by nearly a fifth of their range, so the shift isn't given as a value.", "The remaining notes are on the crystal's structure and ground state.", "Without a U, the gap in r²SCAN of a compound with moments on an open d shell can be several times too narrow."]}, "run_times": {"this_property": ["r²SCAN single point with electric field gradients (36 atoms, 72 k-points, spin-polarised): 50 s on 16 vCPUs (Intel Xeon).", "r²SCAN single point (36 atoms, 72 k-points, spin-polarised): 1.8 min on 16 vCPUs (AMD EPYC).", "Together these used 42 vCPU-minutes."]}}